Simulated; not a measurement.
{"formula": "K2TiSi3O9", "space_group": "P6_3/m", "property": "elastic stiffness", "method": {"name": "r²SCAN, from the stresses under strains of about 1% with the atoms relaxed, at 0 K", "program": "dft", "known_error": "In our tests of r²SCAN on semiconductors and insulators without moments, the bulk modulus was typically 6% from the measured one (167 crystals), and the shear modulus 4%, mostly too high (57)."}, "notes": ["The constants are the independent ones, in Voigt's notation, with x along a and y in the plane of a and b.", "The first three moduli are a polycrystal's, as Hill's means of Reuss's and Voigt's bounds, and they give the sound speeds and the Debye temperature. The hydrostatic bulk modulus is a single crystal's, in the limit of zero pressure. The minimum conductivity is Cahill's estimate of what vibrations alone would carry in the same solid fully disordered, at high temperature, and isn't the crystal's.", "An elastically stable crystal can still have unstable vibrations.", "The remaining notes are on the crystal's structure and ground state.", "In a wide-gap oxide of Ti, V, Nb, Ta, Mo or W, the gap in r²SCAN is typically 0 to 15% below the measured edge of absorption, by our tests."], "structure": {"cell": {"a": 6.772, "c": 9.965}, "sites": [["K", "4f", "1/3", "2/3", 0.0552], ["Ti", "2b", 0, 0, 0], ["Si", "6h", 0.3765, 0.126, 0.25], ["O", "6h", 0.4857, 0.4042, 0.25], ["O", "12i", 0.017, 0.7729, 0.6126]], "relaxed_in": "r²SCAN", "starting_structure": "a measured one from the Crystallography Open Database"}, "values": {"bulk_modulus_GPa": 79.7, "shear_modulus_GPa": 48.2, "young_modulus_GPa": 120, "poisson_ratio": 0.25, "elastically_stable": true, "elastic_constants_GPa": {"C11": 143, "C12": 25.2, "C13": 49.3, "C33": 202, "C44": 35.1}, "density_g_per_cm3": 2.97, "hydrostatic_bulk_modulus_GPa": 77.6, "bulk_modulus_bounds_GPa": [77.6, 81.7], "shear_modulus_bounds_GPa": [46.4, 50.1], "universal_anisotropy_index": 0.45, "bulk_over_shear_modulus": 1.65, "young_moduli_along_x_y_z_GPa": [130, 130, 173], "linear_compressibilities_along_x_y_z_per_TPa": [5.25, 5.25, 2.39], "longitudinal_sound_speed_km_per_s": 6.96, "transverse_sound_speed_km_per_s": 4.03, "mean_sound_speed_km_per_s": 4.47, "debye_temperature_K": 563, "minimum_lattice_thermal_conductivity_W_per_m_K": 1.5}, "ground_state": {"method": "r²SCAN", "program": "dft", "energy_above_hull_meV_per_atom": 0, "magnetic_order": "none"}, "run_times": {"this_property": ["r²SCAN relaxation in a fixed cell for the elastic constants, 5 runs (30 atoms, 75 k-points): from 11 s (2 steps) to 52 s (5 steps) on 16 vCPUs (AMD EPYC), summing to 2.1 min."]}}